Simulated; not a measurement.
{"formula": "Y2CoCu", "space_group": "P2_1/m", "property": "magnetic ground state among collinear orders", "method": {"name": "r²SCAN", "program": "dft", "known_error": "On metals of V to Ni other than oxides and halides in our tests, it told rightly whether a magnet has a net moment or is an antiferromagnet in 82 of 96, made strong magnets' net moments 14% too large on average, and gave moments to 13 of 22 that have no magnetic order. Its competing phases and elements may have used any of our builds. Put on one zero, their energies agreed within 0.13 meV per atom in nine of ten, but about one magnetic run in fifty ended in another state."}, "notes": ["The moments are spins alone, and a site's is that within a sphere whose radius is about 0.4 of its atom's shortest bond.", "A label such as Y1 counts that element's sites, in the structure's order.", "r²SCAN puts the magnetic metals Cr, Fe and Co too low in energy beside many of their compounds, so one that has been made can seem unstable, most of all where that element is among its competing phases.", "Plain r²SCAN's moments in the antiferromagnetic metals that we tested were about right where the measured ones are large, but 1 to 2 μB too high where those are about 2 μB or less. Plain r²SCAN also gives moments, small or large, to many metals that have no magnetic order."], "caution": "Some of these results are doubtful; see the notes after them.", "values": {"magnetic_order": "antiferromagnetic", "kind_of_order_is_decided_in_this_method": true, "net_moment_μB_per_formula_unit": 0.0, "site_moments_μB": {"Y1": [0.03, -0.03], "Y2": [0.06, -0.06], "Co": [1.39, -1.39]}, "list_of_orders": [{"order": "the ground state's order (spins opposed in none of the Co–Co pairs at 3.99 Å, all at 4.58 Å, all at 4.65 Å and all at 4.89 Å)", "energy_meV_per_magnetic_atom": -18.9}, {"order": "spins opposed in none of the Co–Co pairs at 3.99 Å, none at 4.58 Å, none at 4.65 Å and all at 4.89 Å", "energy_meV_per_magnetic_atom": -17.4}, {"order": "spins opposed in none of the Co–Co pairs at 3.99 Å, all at 4.58 Å, none at 4.65 Å and all at 4.89 Å", "energy_meV_per_magnetic_atom": -17.3}, {"order": "spins opposed in none of the Co–Co pairs at 3.99 Å, none at 4.58 Å, all at 4.65 Å and all at 4.89 Å", "energy_meV_per_magnetic_atom": -17.3}, {"order": "parallel spins", "energy_meV_per_magnetic_atom": 0}, {"order": "spins opposed in all of the Co–Co pairs at 3.99 Å, half at 4.58 Å, half at 4.65 Å and half at 4.89 Å (1.0 μB on Co)", "energy_meV_per_magnetic_atom": 23}]}, "structure": {"cell": {"a": 5.779, "b": 3.957, "c": 7.934, "beta": 110.8}, "sites": [["Y", "2e", 0.2149, 0.25, 0.4353], ["Y", "2e", 0.2199, 0.25, 0.9239], ["Co", "2e", 0.6269, 0.25, 0.2808], ["Cu", "2e", 0.6387, 0.25, 0.7844]], "relaxed_in": "r²SCAN", "starting_structure": "a calculated one from the Alexandria database"}, "ground_state": {"method": "r²SCAN", "program": "dft", "energy_above_hull_meV_per_atom": 65}, "notes_on_the_results": {"notes": ["By their coarse meshes of k-points, the list's energies can be several meV off.", "Another structure of this formula, one built by analogy in space group Fm-3m, lies 11 meV per atom below the crystal.", "Spins are parallel out to 3.96 Å, and opposed in all of the Co–Co pairs at 4.61 Å and in all at 4.67 Å. The spins form alternating (001) layers, 3.2 to 4.2 Å apart.", "This is the lowest state found from 11 collinear starts. The list's distances and energies, per Co, are from rougher runs with fewer k-points, on the structure relaxed from parallel spins. With the two compared states relaxed and with the full k-points, this state lies 23 meV per Co below parallel spins. The list leaves out further states, from −9.2 up."]}}